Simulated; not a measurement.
{"formula": "Zr2InC", "space_group": "P6_3/mmc", "property": "relaxed structure and ground state", "method": {"name": "revPBE+D3", "program": "dft", "in_general": "The crystal is relaxed with density functional theory in a plane-wave PAW code, using revPBE+D3, with spin. That is revPBE, a GGA functional, with the D3(BJ) correction for dispersion forces. DFT starts from a learned potential's guess (PET-MAD or PET-OMat) where that lies near the starting structure, and from the starting structure too where the guess goes far. A few collinear magnetic orders are tried wherever a moment survives, and the relaxation keeps the starting symmetry unless such an order lowers it. All this is at 0 K, for perfectly ordered crystals, without zero-point energy, spin–orbit coupling or a Hubbard U."}, "structure": {"cell": {"a": 3.32, "c": 14.874}, "sites": [["Zr", "4f", "1/3", "2/3", 0.5832], ["In", "2c", "1/3", "2/3", 0.25], ["C", "2a", 0, 0, 0]], "relaxed_in": "revPBE+D3", "starting_structure": "a calculated one from the Materials Project", "before_relaxation": {"space_group": "P6_3/mmc", "cell": {"a": 3.363, "c": 15.034}, "sites": [["Zr", "4f", "1/3", "2/3", 0.5823], ["In", "2c", "1/3", "2/3", 0.25], ["C", "2a", 0, 0, 0]]}}, "values": {"volume_Å3_per_atom": 17.74, "density_g_per_cm3": 7.24, "formation_energy_eV_per_atom": -0.771, "band_gap_eV": 0.0, "magnetic_order": "none"}, "notes_on_the_results": {"notes": ["Relaxed Zr₂InC: space group P6_3/mmc, 8 atoms in the primitive cell, 17.74 Å³ per atom, 7.24 g/cm³", "Neighbours: Zr has 3 C at 2.28 Å, 9 Zr (3 at 3.13 and 6 at 3.32 Å) and 3 In at 3.14 Å. In has 6 Zr at 3.14 Å and 6 In at 3.32 Å [anticuboctahedron]. C has 6 Zr at 2.28 Å [CZr₆ octahedron, angles 87 to 93°].", "Formation energy: −0.771 eV per atom, from hcp Zr (space group P6_3/mmc), fcc In (space group Fm-3m, not its usual form) and graphite (space group P6_3/mmc).", "Magnetism: no moments. No lower state came from starting with parallel spins.", "Band gap (revPBE+D3): none, so it is a metal. Its electrons could fill whole bands, but these overlap the next by at least 1.85 eV. The density of states at the Fermi level, averaged over about 0.1 eV, is 0.28 per eV per atom."]}, "run_times": {"this_calculation": ["revPBE+D3 single point, 5 runs (8 atoms): from 8 s (363 k-points, spin-polarised, light settings) to 26 s (900 k-points) on 4 vCPUs, summing to 74 s.", "revPBE+D3 relaxation (8 atoms, 363 k-points, 6 steps): 28 s on 4 vCPUs (Intel Xeon).", "revPBE+D3 single point with band energies (8 atoms, 432 k-points, bands at 150 k-points): 14 s on 4 vCPUs (AMD EPYC).", "s-dftd3, D3 dispersion energies at several volumes (8 atoms): 1 s on 4 vCPUs (AMD EPYC).", "Together these used 7.8 vCPU-minutes."]}}